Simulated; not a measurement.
{"formula": "YRhAl3", "space_group": "Pnma", "property": "electric field gradients and quadrupole couplings", "method": {"name": "r²SCAN", "program": "dft", "known_error": "In our tests on 74 crystals, 83 quadrupole couplings of various elements lay typically 10% from the measured ones, and within 25% four times in five, though small ones can be far off."}, "notes": ["The gradients are for atoms at rest. Vzz is the tensor's principal value of largest size. A coupling is the size of eQVzz/h, for the isotope's tabulated quadrupole moment Q (Stone, IAEA, INDC(NDS)-0833, 2021). A site's number counts its element's sites in the structure's order."], "caution": "Some of these results are doubtful; see the notes after them.", "structure": {"cell": {"a": 8.305, "b": 4.147, "c": 10.8}, "sites": [["Y", "4c", 0.1919, 0.25, 0.0156], ["Rh", "4c", 0.1152, 0.25, 0.356], ["Al", "4c", 0.052, 0.25, 0.5845], ["Al", "4c", 0.3487, 0.25, 0.7224], ["Al", "4c", 0.3924, 0.25, 0.2849]], "relaxed_in": "r²SCAN", "starting_structure": "a calculated one from the Alexandria database"}, "values": {"sites": {"Y": {"Vzz_1e21_V_per_m2": 6.02, "asymmetry": 0.5}, "Rh": {"Vzz_1e21_V_per_m2": -2.86, "asymmetry": 0.79}, "Al1": {"Vzz_1e21_V_per_m2": 1.69, "asymmetry": 0.67, "Vzz_axis": "at 56° to its shortest bond (to Rh)", "isotope": "27Al", "quadrupole_coupling_size_MHz": 5.99, "highest_NQR_line_MHz": 1.67}, "Al2": {"Vzz_1e21_V_per_m2": 2.95, "asymmetry": 0.05, "Vzz_axis": "at 88° to its shortest bond (to Rh)", "isotope": "27Al", "quadrupole_coupling_size_MHz": 10.5, "highest_NQR_line_MHz": 3.13}, "Al3": {"Vzz_1e21_V_per_m2": -5.3, "asymmetry": 0.3, "Vzz_axis": "towards a neighbouring Rh", "isotope": "27Al", "quadrupole_coupling_size_MHz": 18.8, "highest_NQR_line_MHz": 5.54}}}, "ground_state": {"method": "r²SCAN", "program": "dft", "energy_above_hull_meV_per_atom": 70, "magnetic_order": "none"}, "notes_on_the_results": {"notes": ["By Löwdin's projections, Al1's p orbital along the axis of Vzz holds 0.71 electrons, and the two across it 0.78 each on average; Al2's p orbital along the axis of Vzz holds 0.68 electrons, and the two across it 0.80 each on average; Al3's p orbital along the axis of Vzz holds 0.85 electrons, and the two across it 0.66 each on average. These counts move charge from anions to cations, so they compare only between sites with like neighbours, and to about 0.03 electron. In our tests an imbalance of under 0.2 electron followed the gradient poorly.", "At Y and Rh, a coarser mesh of k-points may change the gradient by up to a quarter, or by 0.04 × 10²¹ V/m² where it is small."]}, "run_times": {"this_property": ["r²SCAN single point with electric field gradients, 2 runs (20 atoms): 19 s (240 k-points) and 20 s (520 k-points) on 16 vCPUs.", "r²SCAN single point (20 atoms, 240 k-points): 15 s on 16 vCPUs (AMD EPYC).", "Together these used 14 vCPU-minutes."]}}